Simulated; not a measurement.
{"formula": "YAl3N4", "space_group": "Cm", "property": "a dopant's or impurity's charge states, levels and formation energy", "of": {"defect": "Gd on Al's site", "site": ["Al", "2a", 0.2359, 0, 0.8852]}, "series": ["Guests on Al's site in YAl3N4 (Cm)", "Gd on Al's site in different crystals"], "results": {"r²SCAN": {"method": {"name": "r²SCAN supercell at one k-point, searched from several starting structures in PBEsol, corrected for its size, and set against HSE06's band edges, with the energies of the states that are stable or nearly so from a larger supercell of 144 atoms, with the 4f electrons of Gd held in the core, as many as Gd³⁺ has", "program": "VASP 6.6.1 for the supercells and the alignment of the band edges, and our DFT code for the host's permittivities, gap in HSE06 and competing phases, with our own scripts for the search, the relaxations and the size correction", "known_error": "As it's run here, against 16 measured levels of s and p elements on a site (12 in Si or Ge), this method was 0.09 eV off on average, or 7% of the gap (34% at worst), where guessing mid-gap is 31% off. That passed our mark. It gave no value for 2 more. The tests of the method as it's run here weren't blind: the calculation, and our rules for which values count, were refined after results on those cases had been seen, though nothing was fitted to them. Any level at which the 4f shell of Gd gains or loses an electron is missing, and so is any charge that needs one. Formation energies were checked only for 8 interstitial 3d metals in Si, and were 0.43 eV (16%) from measured ones on average, and mostly too low.", "formation_energies": "They are VASP's, all raised by 0.14 eV, which is our DFT code's difference from it on single points at a charge of 0, each with its own elements. That is because VASP's PAW files here are lighter."}, "values": {"host_band_gap_in_HSE06_eV": 3.71, "stable_charges": [0], "transition_levels": [], "formation_energy_with_fermi_level_at_valence_band_top_eV": {"0": 0.31, "-1": 4.47}, "formation_energy_with_fermi_level_in_mid_gap_eV": 0.31, "growth_for_these_energies": {"favours_the_defect": "most", "chemical_potentials_from_elements_at_0_K_eV": {"Gd": -2.62, "Al": -2.23}, "in_equilibrium_with": ["the phases into which the crystal would decompose, in its place", "solid AlN from the Materials Project", "solid GdN from the Materials Project"]}}, "bader_charges": {"method": "Bader's partition of r²SCAN's density in our DFT code, on VASP's structures and spins, in units of e. They are usually much smaller than formal charges.", "by_the_cell's_charge": {"0": {"guest": 1.88, "atom_that_it_replaces": 2.47, "nearest_neighbours": [{"element": "N", "count": 4, "mean_charge": -2.23, "in_the_perfect_crystal": -2.39}]}}}, "second_code": {"method": "Our DFT code repeated the stable states in r²SCAN as single points on VASP's structures and spins, with its own PAW files and its own energies of the elements. It then searched each for a lower electronic state, with the spin free and the atoms held. The structures, the band edges, any change in a larger supercell and any hydrogen-like estimate are taken from the first calculation, so those aren't checked. For a localised carrier only the closed shell at its structure was repeated, since its energy is taken from that.", "formation_energy_from_the_elements_in_mid_gap": {"VASP_eV": -0.22, "dft_eV": -0.08, "difference_as_percent": 63.5}, "search_by_charge": {"0": "It found no state more than 0.05 eV lower."}}}, "HSE06": {"method": {"name": "HSE06 supercell at one k-point, with the atoms relaxed from where r²SCAN left them after a search in PBEsol, and corrected for its size, with r²SCAN's changes of energy in a larger supercell of 144 atoms, with the 4f electrons of Gd held in the core, as many as Gd³⁺ has", "program": "Our DFT code, after the semilocal runs in VASP 6.6.1, with our own scripts for the search, the relaxations and the size correction", "known_error": "As it's run here, against 18 measured levels of s and p elements on a site (13 in Si or Ge), this method was 0.08 eV off on average, or 9% of the gap (36% at worst), and mostly too high, where guessing mid-gap is 32% off. That passed our mark. The tests of the method as it's run here weren't blind: the calculation, and our rules for which values count, were refined after results on those cases had been seen, though nothing was fitted to them. Any level at which the 4f shell of Gd gains or loses an electron is missing, and so is any charge that needs one."}, "values": {"host_band_gap_eV": 3.73, "stable_charges": null, "transition_levels": [{"charges": "+1/0", "above_valence_band_eV": null, "below_conduction_band_eV": null}]}}, "DD-RSH-CAM": {"method": {"name": "DD-RSH-CAM supercell at one k-point, with the atoms relaxed from where r²SCAN left them after a search in PBEsol, and corrected for its size, with r²SCAN's changes of energy in a larger supercell of 144 atoms, with the 4f electrons of Gd held in the core, as many as Gd³⁺ has", "program": "Our DFT code, after the semilocal runs in VASP 6.6.1, with our own scripts for the search, the relaxations and the size correction", "known_error": "As it's run here, against 16 measured levels of s and p elements on a site (13 in Si or Ge), this method was 0.10 eV off on average, or 10% of the gap (42% at worst), and mostly too high, where guessing mid-gap is 31% off. That passed our mark. It gave no value for 2 more. The tests of the method as it's run here weren't blind: the calculation, and our rules for which values count, were refined after results on those cases had been seen, though nothing was fitted to them. Any level at which the 4f shell of Gd gains or loses an electron is missing, and so is any charge that needs one."}, "values": {"host_band_gap_eV": 4.26, "stable_charges": null, "transition_levels": [{"charges": "+1/0", "above_valence_band_eV": null, "below_conduction_band_eV": null}]}}}, "agreement": "This defect has settled charges or levels only in r²SCAN, so no other functional confirms them.", "formation_energy_from_the_elements_in_mid_gap": {"about": "The guest comes from its element at 0 K, and any atom that it replaces returns to its own, so no compound limits their chemical potentials. The Fermi level is in the middle of HSE06's gap, and each method has its own lowest charge there. The elements have r²SCAN's structures and magnetic orders in each method, but for weak moments and moves worth under 0.05 eV, and any change that r²SCAN found in a larger supercell is added in each. Unless it's noted otherwise, the r²SCAN and rev-vdW-DF2 values are VASP's, shifted by our DFT code's difference from it on single points in r²SCAN. The HSE06 value comes from the same code and supercells as its levels, with no dispersion forces. The rev-vdW-DF2 value comes from single points in VASP on r²SCAN's structures and spins, at each charge within 0.5 eV of the lowest in r²SCAN. HSE06's and rev-vdW-DF2's formation energies haven't been checked against measurements. The 4f electrons of Gd are held in the core, in the metal too, which may move all these values alike by some tenths of an eV.", "r²SCAN": {"program": "VASP, shifted towards our DFT code", "charge": 0, "energy_eV": -0.08}, "HSE06": {"program": "our DFT code", "charge": 0, "energy_eV": -0.07, "by_charge_with_fermi_level_at_valence_band_top_eV": {"0": -0.07}}, "rev-vdW-DF2": {"program": "VASP, shifted towards our DFT code", "charge": 0, "energy_eV": 0.16}, "agreement": {"on_the_sign": "too near zero to tell", "spread_eV": 0.24, "spread_as_percent_of_the_mean_size": 232}}, "explaining_quantities": {"about": "These are for the first supercell, and the charges that came out stable, except those whose energy is only an estimate. Each functional relaxes from the last one's structure, and stops once it's predicted to gain under 8 meV more (16 in r²SCAN, after its first step), so distances may be a few hundredths of an Å off its own minimum, or still the last one's. One k-point can split bonds that should be equal, by as much as 6% for a soft centre in a narrow gap, and so a splitting of that size doesn't show a real distortion. A guest's move off its site may be false too. Orbitals are Kohn–Sham ones at the supercell's one k-point, which misses the band edges, and count from that functional's own valence-band top with no correction for the cell's charge, so they aren't transition levels. The nearest atoms needn't all be bonded.", "host_band_edges_on_r²SCAN's_structure_with_the_mean_potentials_aligned": {"r²SCAN": {"valence_band_top_eV": 0.0, "conduction_band_bottom_eV": 2.99}, "HSE06": {"valence_band_top_eV": -0.67, "conduction_band_bottom_eV": 3.04}}, "host_static_permittivity_in_r²SCAN_principal_values": [9.7, 9.8, 11.6], "r²SCAN": {"moments_and_shares": "within VASP's atomic spheres", "nearest_atoms_of_the_replaced_atom_Å": {"N": [1.91, 1.93, 1.93, 2.06]}, "by_charge": {"+1": {"is_settled": false, "nearest_atoms_Å": {"N": [2.21, 2.26, 2.28, 2.32]}, "guest_off_its_site_Å": 0.05, "largest_move_of_a_host_atom_Å": 0.35, "percent_of_the_trapped_carrier_on_the_guest": 3}, "0": {"nearest_atoms_Å": {"N": [2.24, 2.24, 2.29, 2.34]}, "guest_off_its_site_Å": 0.08, "largest_move_of_a_host_atom_Å": 0.35, "the_cell's_moment_μB": 0, "highest_filled_orbital": {"eV": 0.02, "percent_on_the_guest": 0}, "lowest_empty_orbital": {"eV": 3.7, "percent_on_the_guest": 12}}}}, "HSE06": {"moments_and_shares": "Hirshfeld's and Voronoi's, in our DFT code", "nearest_atoms_of_the_replaced_atom_Å": {"N": [1.91, 1.93, 1.93, 2.07]}, "by_charge": {"+1": {"is_settled": false, "nearest_atoms_Å": {"N": [2.23, 2.27, 2.29, 2.33]}, "guest_off_its_site_Å": 0.06, "largest_move_of_a_host_atom_Å": 0.36, "the_cell's_moment_μB": 1, "moment_on_the_guest_μB": 0.01, "highest_filled_orbital": {"eV": -0.01, "percent_on_the_guest": 0}, "lowest_empty_orbital": {"eV": 1.2, "percent_on_the_guest": 2}}, "0": {"is_settled": false, "nearest_atoms_Å": {"N": [2.23, 2.23, 2.29, 2.33]}, "guest_off_its_site_Å": 0.08, "largest_move_of_a_host_atom_Å": 0.34, "the_cell's_moment_μB": 0, "highest_filled_orbital": {"eV": 0.03, "percent_on_the_guest": 0}, "lowest_empty_orbital": {"eV": 4.49, "percent_on_the_guest": 5}}}}, "DD-RSH-CAM": {"moments_and_shares": "Hirshfeld's and Voronoi's, in our DFT code", "nearest_atoms_of_the_replaced_atom_Å": {"N": [1.91, 1.93, 1.93, 2.07]}, "by_charge": {"+1": {"is_settled": false, "nearest_atoms_Å": {"N": [2.23, 2.27, 2.3, 2.34]}, "guest_off_its_site_Å": 0.07, "largest_move_of_a_host_atom_Å": 0.36, "the_cell's_moment_μB": 1, "moment_on_the_guest_μB": 0.0, "highest_filled_orbital": {"eV": -0.02, "percent_on_the_guest": 0}, "lowest_empty_orbital": {"eV": 2.07, "percent_on_the_guest": 2}}, "0": {"is_settled": false, "nearest_atoms_Å": {"N": [2.24, 2.24, 2.29, 2.34]}, "guest_off_its_site_Å": 0.08, "largest_move_of_a_host_atom_Å": 0.35, "the_cell's_moment_μB": 0, "highest_filled_orbital": {"eV": 0.02, "percent_on_the_guest": 0}, "lowest_empty_orbital": {"eV": 5.1, "percent_on_the_guest": 4}}}}}, "structure": {"host": {"relaxed_in": "r²SCAN", "relaxed_by": "our DFT code", "cell": {"a": 11.845, "b": 3.271, "c": 5.736, "beta": 118.34}, "sites": [["Y", "2a", 0, 0, 0], ["Al", "2a", 0.2359, 0, 0.8852], ["Al", "2a", 0.4979, 0, 0.4855], ["Al", "2a", 0.7508, 0, 0.414], ["N", "2a", 0.053, 0, 0.6809], ["N", "2a", 0.3036, 0, 0.2896], ["N", "2a", 0.5731, 0, 0.2669], ["N", "2a", 0.7878, 0, 0.784]], "starting_structure": "an ordered model of a disordered alloy, made by putting other elements into a structure from the Materials Project or the Crystallography Open Database and relaxing it with the learned potential PET-OMat"}, "defect_in_r²SCAN": {"supercell_vectors_Å": [[0.0, -9.812, 0.0], [9.133, 0.0, 5.029], [-8.634, -4.906, 5.067]], "the_16_nearest_atoms_from_the_guest_by_charge_Å": {"+1, not settled": [["N", 1.1, 1.82, -0.61], ["N", -1.93, -0.01, -1.19], ["N", 1.05, -1.9, -0.69], ["N", -0.29, -0.02, 2.31], ["Al", -1.84, 1.63, -2.13], ["Al", -1.88, -1.68, -2.07], ["Al", 0.04, 3.28, -0.09], ["Y", -3.27, -0.02, 0.55], ["Al", 1.53, 1.68, -2.45], ["N", -0.18, -1.65, -2.93], ["Al", 0.0, -3.38, -0.08], ["Al", -1.24, 1.61, 2.72], ["Al", -1.26, -1.65, 2.7], ["Y", 2.9, -1.7, 0.55], ["Al", 1.5, -0.02, 3.09], ["Y", 2.96, 1.65, 0.56]], "0": [["N", 1.07, -1.87, -0.64], ["N", 1.07, 1.87, -0.64], ["N", -1.93, 0.0, -1.24], ["N", -0.33, 0.0, 2.32], ["Al", -1.85, -1.65, -2.16], ["Al", -1.85, 1.66, -2.16], ["Al", 0.0, -3.31, -0.11], ["Al", 0.0, 3.32, -0.12], ["Y", -3.28, 0.0, 0.5], ["Al", 1.48, -1.7, -2.48], ["Al", 1.49, 1.7, -2.48], ["Al", 1.48, 0.0, 3.05], ["Al", -1.29, -1.63, 2.68], ["Al", -1.29, 1.63, 2.68], ["N", 2.87, 0.0, 1.83], ["Y", 2.93, 1.68, 0.52]]}}}, "notes": {"on all the methods": ["Charges from +2 to −2 were calculated, in a supercell of 72 atoms whose images lie 9.8 Å apart. There, at one mean-value k-point, away from Γ, VASP relaxed 87 defect structures with PBEsol, and then, with r²SCAN, the best at each charge that the defect held. A relaxation stops, often at its first step in the second functional, once it is predicted to gain under 4 meV more in the first or 8 meV in the second (16 after its first step), and that gain is counted. One that runs out of steps may have up to 50 meV left. The size correction (after Kumagai and Oba) uses a static permittivity of 9.7 to 11.6 by axis. Of the structures in PBEsol, 8 began from random distortions on the reported site, at charges of 0 and −1. Where PBEsol left other forms near the best there, the lowest few were relaxed in r²SCAN too. Last, two in PBEsol began from the best structure of a nearby charge. That stage found no clearly lower state that is counted. Each of three sites of Al had its own search through the charges. The numbers here are for the site Al1, on which the defect costs least in r²SCAN, to within 0.1 eV, in mid-gap.", "The 4f electrons of Gd are held in the core, so any band edge, level or trapping that they would bring is left out.", "The levels on the other sites are only for information, and are from r²SCAN's energies in the first supercell, counted from HSE06's valence-band top. On Al3 it costs 0.12 eV more in mid-gap, and has (+1/0) at 0.11 eV. On Al2 it costs 0.53 eV more in mid-gap, and has (+1/0) at 0.11 eV.", "An electron that might trap itself beside it wasn't sought.", "Only the nearest neighbours are listed, so longer bonds may be left out.", "An element's sites are numbered in the order in which the structure lists them.", "Every value leaves out spin–orbit coupling, which in r²SCAN hardly changes the host's gap.", "The host was relaxed with its symmetry kept. On a coarser k-mesh that both codes took, VASP's gap with the supercell's PAW files differs from our DFT code's in HSE06 by −0.021 eV (−0.6%), and in DD-RSH-CAM by −0.032 eV (−0.8%).", "DD-RSH-CAM's share of exact exchange comes from the electronic permittivity in r²SCAN, and wasn't made self-consistent. Fitted to the screening in the random-phase approximation on r²SCAN's bands, its inverse range is 1.39 Å⁻¹.", "The search can still miss a lower structure. In 91 settled defects of a random sample, twelve further random starting structures at each charge that they held lowered the least energy at some Fermi level by over 0.1 eV in 11, in r²SCAN's first supercell. The median of those falls was 0.4 eV (17% of the gap), and the largest 1.9 eV. Counting unstable charges too, 27 of 424 states fell by over 0.1 eV. This record's values include no such further random structures.", "To scale any error here, 0.1 eV is 2.7% of this crystal's gap in HSE06. The tests and other runs of ours that the methods' notes cite mostly used earlier builds of the programs."], "on r²SCAN": ["Aligned by the mean electrostatic potential, HSE06's valence-band top lies 0.67 eV below r²SCAN's, and its conduction-band bottom 0.05 eV above r²SCAN's, whose gap is 2.99 eV with the supercell's settings. Unless it is said below, a deep level stays put while those edges move, so its depth changes by that edge's shift.", "With r²SCAN, VASP also relaxed the states that are stable or nearly so in a larger supercell, of 144 atoms whose images lie 12.4 Å apart, and corrected them likewise. That changed their energies by −0.03 eV at +1 with the hole trapped and −0.05 eV at 0. The results include those changes, while the structures and the relaxation that follows a capture are the first cell's. Any other charge takes the change of the nearest one that was repeated without a trapped carrier. Counting from the valence-band top, the first cell alone gave (+1/0) at 0.19 eV. Not all of that is settled.", "No negative state was found to be stable in the gap (though the crossing (0/−1) lies only 0.45 eV inside the conduction band).", "At a charge of 0, it has 4 N at 2.24 to 2.34 Å, where Al had 4 N at 1.91 to 2.06 Å. At a charge of +1 the defect has the localised hole. It is shared by two N, which close from 2.86 to 2.56 Å and hold 28% of its orbital each.", "These energies put the crystal 276 meV per atom above its competing phases of other formulas, so it is taken as level with them, which narrows the chemical potentials' range or fixes them.", "The following capture's numbers are only for information, and aren't settled, since the energy of one of its two charges isn't. At a charge of +1 the defect can capture an electron from the conduction-band bottom, which frees 3.54 eV. The atoms then move, by 2.0 amu^½ Å in mass-weighted distance, and give 0.70 eV to phonons, so the emission peaks at 2.84 eV. Of that relaxation, 0.18 eV is the correction for the cell's size, mostly for the ions' polarisation beyond it. The motion and its forces are only those within the cell. By the forces that set off that motion, the phonons' mean energy is 65 meV, and so the Huang–Rhys factor is 11. That makes the band 0.50 eV wide at half its height in the cold, and 0.55 eV at 300 K. The two states' parabolas cross 2.9 eV up, which is the classical barrier to capture without light. Any error in HSE06's gap passes into these energies.", "A hole traps itself beside it by 0.17 eV, and in the perfect crystal by perhaps 0.18 eV, so the defect hardly binds it, and the energy and levels at a charge of +1 aren't counted.", "These numbers aren't settled, and are only for information. With the Fermi level at the valence-band top, the formation energy came out at 1.74 eV at a charge of +2 and 0.14 eV at +1. A localised carrier's energy is from an orbital of the distorted cell without it, and moves with its band edge from r²SCAN to HSE06. Counted from the valence-band top, the runs put the level (+1/0) at 0.17 eV.", "With the Fermi level at the valence-band top, the formation energy is 8.86 eV at a charge of −2. By these runs that charge is never stable, and in a larger cell the defect may not keep it.", "N₂ is taken as no richer than at 1000 K and 1 bar, and all else is at 0 K. No growth is in equilibrium with so unstable a crystal. ", "The supercell's shape and volume were held, and the strain around this Gd reaches its images, so the formation energies may be too high or too low.", "In GaN, two holes that spread as far over their neighbours as this one still came out about 0.2 eV too deep, or 6% of its gap, in the larger supercell. HSE06 often makes so wide a gap too narrow, by a few tenths of an eV or, in the widest, by over 2 eV, so levels may lie further from one edge or both than is given, and one just inside the true gap may be missed. The edges' error also passes into the formation energies of charged states, and of those with a shallow or localised carrier.", "The chemical potentials rest on energies at 0 K in r²SCAN, by our DFT code, of the elements, the host and any competing phases, each relaxed within its symmetry and searched for lower magnetic states in small cells. Those phases were picked from lists of known and predicted crystals by earlier calculations and learned potentials' estimates, so one may have been missed. Unmeasured cells that seem to be only the host with a little of the guest weren't counted.", "The formation energy depends only on the difference between the two chemical potentials, and other pairs may give the same.", "In our DFT code's runs too the 4f electrons of Gd were held in the core, which can put a potential that is counted from the metal some tenths of an eV off."], "on HSE06": ["Our DFT code then relaxed the perfect cell and six of the defect's structures in HSE06, on the same lattice. The perfect cell's atoms moved by up to 0.01 Å, which gained 0.02 eV, and the defect's structures were given the same moves beforehand. The valence-band top and the gap of 3.73 eV are HSE06's by our DFT code for the crystal's own cell, whose atoms were relaxed likewise, but on a k-mesh and with its symmetry kept. That widened the gap by 0.02 eV.", "The study in r²SCAN has these doubts. A hole traps itself beside it by 0.17 eV, and in the perfect crystal by perhaps 0.18 eV, so the defect hardly binds it, and the energy and levels at a charge of +1 aren't counted. The hybrid started only from its structures, so a level beside a charge of +1 isn't settled here either.", "At each structure's end our DFT code searched for a lower electronic state, with the net spin free. The atoms were held in that search, so it can miss a state that is lower only once they have moved. For the states that count it found none more than 0.03 eV lower.", "With r²SCAN, VASP also relaxed the states that are stable or nearly so in a larger supercell, of 144 atoms whose images lie 12.4 Å apart, and corrected them likewise. That changed their energies by −0.03 eV at +1 and −0.05 eV at 0. HSE06 wasn't run in that cell, and its energies at those charges are given the same changes. Any other charge takes the change of the nearest one that was repeated without a trapped carrier. Where its own hole is spread and not trapped, that state takes the change of the one without it.", "As the Fermi level rises through the gap, the defect's charge seems to go from +1 to 0. (+1/0) isn't settled, and came out 0.07 eV above the valence-band top and 3.66 eV below the conduction-band bottom. No negative state was found to be stable in the gap (though the crossing (0/−1) lies only 0.40 eV inside the conduction band).", "Counting from the valence-band top, the study from r²SCAN's energies, in HSE06's gap of 3.71 eV on r²SCAN's structure, has (+1/0) at 0.17 eV. That study's energy at a charge of +1 isn't plain r²SCAN's, whose self-interaction tends to spread a carrier. The trapped hole's energy is taken from its orbital, as calculated in the same structure without that carrier. Not all of that study's levels are settled.", "At a charge of 0, it has 4 N at 2.23 to 2.33 Å, where Al had 4 N at 1.91 to 2.07 Å. At a charge of +1, with one unpaired electron and 75% of the atoms' spin on two N, it has 4 N at 2.23 to 2.33 Å, where Al had 4 N at 1.91 to 2.07 Å.", "The defect's own relaxation in HSE06 gained 0.03 eV at +2, 0.02 eV at +1, 0.01 eV at 0, 0.01 eV at −1 and 0.01 eV at −2.", "HSE06 often makes so wide a gap too narrow, by a few tenths of an eV or, in the widest, by over 2 eV, so levels may lie further from one edge or both than is given, and one just inside the true gap may be missed.", "The search can miss holes that are trapped on separate anions, and the hybrid was given a further start for them only where its notes say so, on one choice of atoms. So a state with several holes may lie lower than any here, by some tenths of an eV or more, which would move or add levels on the valence band's side."], "on DD-RSH-CAM": ["Our DFT code then relaxed the perfect cell and six of the defect's structures in DD-RSH-CAM, on the same lattice. The perfect cell's atoms moved by up to 0.01 Å, which gained 0.03 eV, and the defect's structures were given the same moves beforehand. The valence-band top and the gap of 4.26 eV are DD-RSH-CAM's by our DFT code for the crystal's own cell, whose atoms were relaxed likewise, but on a k-mesh and with its symmetry kept. That widened the gap by 0.04 eV. DD-RSH-CAM's share of exact exchange falls from 100% at short range to 20% at long range, which is the inverse of the crystal's electronic permittivity, and is half way between at 0.3 Å.", "The study in r²SCAN has these doubts. A hole traps itself beside it by 0.17 eV, and in the perfect crystal by perhaps 0.18 eV, so the defect hardly binds it, and the energy and levels at a charge of +1 aren't counted. The hybrid started only from its structures, so a level beside a charge of +1 isn't settled here either.", "At each structure's end our DFT code searched for a lower electronic state, with the net spin free. The atoms were held in that search, so it can miss a state that is lower only once they have moved. For the states that count it found none more than 0.03 eV lower.", "With r²SCAN, VASP also relaxed the states that are stable or nearly so in a larger supercell, of 144 atoms whose images lie 12.4 Å apart, and corrected them likewise. That changed their energies by −0.03 eV at +1 and −0.05 eV at 0. DD-RSH-CAM wasn't run in that cell, and its energies at those charges are given the same changes. Any other charge takes the change of the nearest one that was repeated without a trapped carrier. Where its own hole is spread and not trapped, that state takes the change of the one without it.", "As the Fermi level rises through the gap, the defect's charge seems to go from +1 to 0. (+1/0) isn't settled, and came out 0.53 eV above the valence-band top and 3.73 eV below the conduction-band bottom. No negative state was found to be stable in the gap (though the crossing (0/−1) lies only 0.31 eV inside the conduction band).", "Counting from the valence-band top, the study from r²SCAN's energies, in HSE06's gap of 3.7 eV, has (+1/0) at 0.17 eV. That puts (+1/0) 3.54 eV below HSE06's conduction-band bottom. That study's energy at a charge of +1 isn't plain r²SCAN's, whose self-interaction tends to spread a carrier. The trapped hole's energy is taken from its orbital, as calculated in the same structure without that carrier. Not all of that study's levels are settled.", "At a charge of 0, it has 4 N at 2.24 to 2.34 Å, where Al had 4 N at 1.91 to 2.07 Å. At a charge of +1, with one unpaired electron and 79% of the atoms' spin on two N, it has 4 N at 2.23 to 2.34 Å, where Al had 4 N at 1.91 to 2.07 Å.", "The defect's own relaxation in DD-RSH-CAM gained 0.05 eV at +2, 0.03 eV at +1, 0.01 eV at 0, 0.01 eV at −1 and 0.03 eV at −2.", "The following capture's numbers are only for information, and aren't settled, since its level isn't. At a charge of +1 the defect can capture an electron from the conduction-band bottom, which frees 3.73 eV. The atoms then move, by 2.2 amu^½ Å in mass-weighted distance, and give 0.91 eV to phonons, so the emission peaks at 2.82 eV. Of that relaxation, 0.19 eV is the correction for the cell's size, mostly for the ions' polarisation beyond it. The motion and its forces are only those within the cell. By the forces that set off that motion, the phonons' mean energy is 67 meV, and so the Huang–Rhys factor is 14. That makes the band 0.58 eV wide at half its height in the cold, and 0.63 eV at 300 K. The two states' parabolas cross 2.2 eV up, which is the classical barrier to capture without light. Any error in DD-RSH-CAM's gap passes into these energies.", "The search can miss holes that are trapped on separate anions, and the hybrid was given a further start for them only where its notes say so, on one choice of atoms. So a state with several holes may lie lower than any here, by some tenths of an eV or more, which would move or add levels on the valence band's side."]}, "run_times": ["HSE06 single point, with a search for lower states, in our DFT code (72 atoms): 175 s on 8 vCPUs (AMD EPYC).", "HSE06 relaxation, with a search for lower states, in our DFT code, 7 runs (72 atoms): 117 to 1,016 s each on 8 vCPUs (AMD EPYC, Intel Xeon).", "HSE06 band edges of the host in our DFT code (8 atoms): 15 s on 16 vCPUs (AMD EPYC).", "HSE06 relaxation of the host's own cell in our DFT code (8 atoms): 34 s on 8 vCPUs (AMD EPYC).", "HSE06 band edges of the host in our DFT code (8 atoms): 35 s on 8 vCPUs (Intel Xeon).", "DD-RSH-CAM single point, with a search for lower states, in our DFT code, 2 runs (72 atoms): 124 to 261 s each on 8 vCPUs (AMD EPYC).", "DD-RSH-CAM relaxation, with a search for lower states, in our DFT code, 7 runs (72 atoms): 179 to 2,578 s each on 8 vCPUs (AMD EPYC, Intel Xeon).", "DD-RSH-CAM band edges of the host in our DFT code (8 atoms): 25 s on 16 vCPUs (AMD EPYC).", "DD-RSH-CAM relaxation of the host's own cell in our DFT code (8 atoms): 42 s on 8 vCPUs (AMD EPYC).", "DD-RSH-CAM band edges of the host in our DFT code (8 atoms): 39 s on 8 vCPUs (AMD EPYC).", "HSE06 single point of a reference in our DFT code, 2 runs (1 to 2 atoms): 12 to 35 s each on 8 vCPUs (AMD EPYC).", "r²SCAN single point, with a search for lower states, in our DFT code, 3 runs (72 atoms): 26 to 32 s each on 8 vCPUs (AMD EPYC).", "r²SCAN single point of a reference in our DFT code, 2 runs (1 to 2 atoms): 3 to 4 s each on 8 vCPUs (AMD EPYC)."]}